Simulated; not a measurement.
{"formula": "Zr2N2S", "space_group": "P6_3/mmc", "property": "Seebeck coefficient against doping and temperature", "of": {"carriers": "holes"}, "method": {"name": "Boltzmann equation at a constant relaxation time, on HSE06's bands with spin–orbit coupling, as our own script fitted them to its levels and r²SCAN's", "program": "The DFT code and BoltzTraP2 26.3.1", "known_error": "In our tests on 16 doped crystals with gaps under 1 eV in r²SCAN, it missed 66 measured coefficients by 20 μV/K in the median, and nine in ten by under 70. Our checks add no k-points between the lines that a note describes, so a value can occasionally be off by several times what they show, above all where many bands cross near an edge, as in a supercell."}, "notes": ["Each mass is that of one parabolic band with as many holes and the same conductivity or Seebeck coefficient.", "The values without an axis are for grains of all orientations side by side.", "While one sign of carrier conducts, the coefficient depends on how the relaxation time changes with energy, and not on its length. The second set of values has scattering in proportion to the density of states, which in doped crystals missed measurements by more, nearly always falling short, and sometimes had the wrong sign.", "The highest power factor is sought among the dopings of 10¹⁷ to 10²¹ per cm³ that give the coefficient the carriers' own sign, and leave the Fermi level within 0.5 eV of the gap.", "Doping only moves the Fermi level in the static crystal's bands, which is crude at 10²¹ per cm³. Phonon drag and polarons are left out, and whether the crystal can be so doped or so heated isn't calculated."], "caution": "Some of these results are doubtful; see the notes after them.", "structure": {"cell": {"a": 3.617, "c": 12.87}, "sites": [["Zr", "4f", "1/3", "2/3", 0.1021], ["N", "4f", "1/3", "2/3", 0.5677], ["S", "2b", 0, 0, 0.25]], "relaxed_in": "r²SCAN", "starting_structure": "a measured one from the Crystallography Open Database"}, "values": {"net_doping_per_cm3": [1e+18, 1e+19, 1e+20, 1e+21], "seebeck_coefficient_microvolt_per_K": {"300 K": [393, 204, 65, null], "600 K": [486, 290, 120, null], "900 K": [541, 345, 163, null]}, "seebeck_coefficient_with_scattering_by_density_of_states_microvolt_per_K": {"300 K": [346, 160, 37, null], "600 K": [432, 239, 74, null], "900 K": [483, 287, 107, null]}, "seebeck_coefficient_by_axis_microvolt_per_K": {"a": {"300 K": [395, 205, 66, null], "600 K": [488, 292, 122, null], "900 K": [545, 348, 168, null]}, "c": {"300 K": [391, 201, 64, null], "600 K": [483, 288, 116, null], "900 K": [536, 339, 156, null]}}, "conductivity_over_relaxation_time_1e18_per_ohm_m_s": {"300 K": [0.06, 0.59, 5.4, null], "600 K": [0.056, 0.55, 5.1, null], "900 K": [0.052, 0.52, 4.8, null]}, "conductivity_over_relaxation_time_by_axis_1e18_per_ohm_m_s": {"a": {"300 K": [0.052, 0.51, 4.7, null], "600 K": [0.049, 0.48, 4.5, null], "900 K": [0.046, 0.46, 4.3, null]}, "c": {"300 K": [0.077, 0.75, 6.7, null], "600 K": [0.07, 0.69, 6.3, null], "900 K": [0.064, 0.63, 5.8, null]}}, "undoped_seebeck_coefficient_microvolt_per_K": {"900 K": -124}, "undoped_seebeck_coefficient_with_scattering_by_density_of_states_microvolt_per_K": {"900 K": 136}, "undoped_seebeck_coefficient_by_axis_microvolt_per_K": {"a": {"900 K": -295}, "c": {"900 K": 326}}, "undoped_conductivity_over_relaxation_time_1e18_per_ohm_m_s": {"900 K": 0.00072}, "undoped_conductivity_over_relaxation_time_by_axis_1e18_per_ohm_m_s": {"a": {"900 K": 0.00078}, "c": {"900 K": 0.00059}}, "undoped_carriers_of_each_sign_per_cm3": {"900 K": 6200000000000000.0}, "fermi_level_below_the_valence_band_top_eV": {"300 K": [-0.05, 0.02, 0.16, null], "600 K": [-0.16, -0.04, 0.14, null], "900 K": [-0.3, -0.11, 0.11, null]}, "conductivity_mass_in_electron_masses": {"300 K": [0.47, 0.48, 0.52, null], "600 K": [0.5, 0.51, 0.55, null], "900 K": [0.54, 0.55, 0.59, null]}, "seebeck_mass_in_electron_masses": {"300 K": [0.46, 0.46, 0.48, null], "600 K": [0.47, 0.47, 0.48, null], "900 K": [0.48, 0.48, 0.5, null]}, "highest_power_factor_over_relaxation_time_1e10_W_per_m_K2_s": {"300 K": 2.8, "600 K": 7.4, "900 K": 13}, "doping_at_that_power_factor_per_cm3": {"300 K": 3e+19, "600 K": 7e+19, "900 K": 1e+20}, "seebeck_coefficient_at_that_power_factor_microvolt_per_K": {"300 K": 128, "600 K": 141, "900 K": 140}, "gap_of_these_bands_eV": 1.43}, "ground_state": {"method": "r²SCAN", "program": "dft", "energy_above_hull_meV_per_atom": 0, "magnetic_order": "none"}, "notes_on_the_results": {"notes": ["The bands are r²SCAN's, corrected by a fit to HSE06's own levels at 40 k-points. Near the edges the fit misses a point that is left out of it by about 2 meV, on average.", "The bands have a gap of 1.43 eV, against a gap of 0.91 eV in r²SCAN with spin–orbit coupling.", "The sums count the calculated bands' states within 1.2 eV of the band edges, with BoltzTraP2's limit on the Fermi function's argument (fd._FD_XMAX) set to 60. For the second set, our script finds the mean squared velocity at each energy in bins of 0.005 meV, on up to eight randomly shifted k-meshes.", "BoltzTraP2 interpolated the bands from 162 k-points that symmetry leaves distinct, and misses further points near the edges by about 1 meV. The crystal's lattice planes lie up to 12.9 Å apart, so each k-point near a band edge was put on a line of 12 across the zone, at right angles to those planes. As a check, the sums were repeated with lines of half as many, and with a Fourier series that is smoother from one line to the next, each time with other random shifts. That changes the given tables of Seebeck coefficients and conductivities by 3% or less, with a coefficient's size taken as at least 86 μV/K and at most 500.", "The undoped values hang on the gap, and the coefficient above all on the assumption that electrons and holes have the same relaxation time. At 900 K the two sets disagree even in its sign, so the bands alone don't settle it. At 900 K they hold only for a perfect crystal, since a real one's defects can outnumber so few carriers. At 300 and 600 K so few carriers cross the gap that they aren't given.", "A null Seebeck coefficient at one doping is where the Fermi level would lie over 0.5 eV beyond the gap, which wasn't calculated.", "The remaining notes are on the crystal's structure and ground state.", "At its size, the gap in r²SCAN is typically 20 to 40% too narrow, by our tests, and can be under half the real one."]}, "run_times": {"this_property": ["r²SCAN+SOC single point with band energies, 4 runs (10 atoms, 98 k-points): from 9 s (bands at 17 k-points) to 17 s (bands at 79 k-points) on 16 vCPUs, summing to 56 s.", "r²SCAN+SOC single point with band energies, 2 runs (10 atoms, 98 k-points, bands at 10 k-points): 19 to 21 s each on 4 vCPUs (AMD EPYC).", "Gaussian-process model of a hybrid's correction to the bands, 3 runs: 1 to 2 s each on 4 vCPUs (Intel Xeon), summing to 4 s.", "HSE06+SOC single point with band energies, 2 runs (10 atoms, 50 k-points, light settings): 55 s (bands at 12 k-points) and 63 s (bands at 18 k-points) on 16 vCPUs (AMD EPYC).", "BoltzTraP2, band interpolation and Boltzmann transport, 3 runs (10 atoms, 9 bands): from 14 s to 14 s (both of those: 162 irreducible k-points) on 4 vCPUs (AMD EPYC), summing to 42 s.", "Together these used 52 vCPU-minutes."]}}